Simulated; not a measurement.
{"formula": "VPt2Al4", "space_group": "R-3m", "property": "relaxed structure and formation energy", "method": {"name": "r²SCAN", "program": "dft", "known_error": "On magnetic metals in our tests, it missed measured formation enthalpies by 0.08 eV per atom and volumes by 2% on average. Its competing phases and elements may have used any of our builds. Put on one zero, their energies agreed within 0.13 meV per atom in nine of ten, but about one magnetic run in fifty ended in another state."}, "notes": ["A learned potential took the relaxation's first steps, and DFT finished it. No distortion of lower symmetry was looked for, except any that an order of spins or orbitals brings, so the crystal may be unstable against one.", "In our tests the cohesive energies of 22 transition metals missed by 0.4 eV per atom on average, and a compound carries its elements' errors in proportion.", "The states at the Fermi level are averaged over about 0.1 eV.", "A label such as Al1 counts that element's sites, in the structure's order.", "The formation energy is relative to bcc V, fcc Pt and fcc Al.", "Our list of phases has no other structure of this formula, so none was compared.", "r²SCAN can give a metal moments that are too large, or that the real one lacks, and can choose the wrong order."], "structure": {"cell": {"a": 4.27, "c": 20.547}, "sites": [["V", "3a", 0, 0, 0], ["Pt", "6c", 0, 0, 0.253], ["Al", "6c", 0, 0, 0.1301], ["Al", "6c", 0, 0, 0.3848]], "relaxed_in": "r²SCAN", "before_relaxation": {"source": "a guess, made by putting other elements into another crystal's structure, and relaxing or resizing it with learned potentials", "space_group": "R-3m", "cell": {"a": 4.267, "c": 20.548}, "sites": [["V", "3a", 0, 0, 0], ["Pt", "6c", 0, 0, 0.2538], ["Al", "6c", 0, 0, 0.1307], ["Al", "6c", 0, 0, 0.386]]}}, "values": {"formation_energy_eV_per_atom": -0.921, "energy_above_hull_meV_per_atom": 0, "cohesive_energy_eV_per_atom": 5.26, "band_gap_eV": 0.0, "states_at_fermi_level_per_eV_per_atom": 0.36, "unenhanced_sommerfeld_coefficient_mJ_per_K2_per_mol_of_atoms": 0.85, "density_g_per_cm3": 8.43, "volume_Å3_per_atom": 15.45, "magnetic_order": "ferromagnetic", "kind_of_order_is_decided_in_this_method": true, "net_moment_μB_per_formula_unit": 2.51, "formation_energy_with_spin_orbit_eV_per_atom": -0.916, "band_gap_with_spin_orbit_eV": 0.0, "states_at_fermi_level_with_spin_orbit_per_eV_per_atom": 0.36, "dimensions_of_bonding": 3, "is_polar": false, "nearest_neighbours_Å": {"Pt–Al": 2.53, "V–Al": 2.67}, "neighbours": {"V": "8 Al (2 at 2.67 and 6 at 2.68 Å) and 6 Pt at 2.97 Å", "Pt": "8 Al at 2.53 to 2.71 Å and 3 V at 2.97 Å", "Al1": "4 Pt (1 at 2.53 and 3 at 2.67 Å), 1 V at 2.67 Å and 6 Al (3 at 2.89 and 3 at 2.95 Å)", "Al2": "4 Pt (3 at 2.54 and 1 at 2.71 Å), 3 V at 2.68 Å and 3 Al at 2.95 Å"}, "lowest_mixture_of_other_formulas": [{"formula": "Pt2Al3", "space_group": "P-3m1", "share_of_atoms": 0.714, "formation_energy_eV_per_atom": -1.083, "structure_is_from": "the Materials Project"}, {"formula": "VAl", "space_group": "P2_1/m", "share_of_atoms": 0.286, "formation_energy_eV_per_atom": -0.351, "structure_is_from": "OQMD"}], "energy_above_that_mixture_meV_per_atom": -47}, "notes_on_the_results": {"notes": ["The values with spin–orbit coupling rest on a further run, with no atom moved and the spins started along c. All the others leave it out. The coupling's change in the states at the Fermi level is only rough, above all near a band's edge, since its tetrahedra aren't corrected for the bands' curvature.", "The hull is built from a list of measured and predicted phases of these elements, in the same method. Most of those were relaxed by a learned potential and then loosely by DFT, which in a few left the potential's cell as it was. Where a further search of such a phase's structure and magnetic order ended lower and lowers the hull, that result counts.", "The relaxed crystal is itself among the listed phases, one built by analogy with a form of MnPt₂Al₄."]}, "run_times": {"relaxation_and_ground_state": ["The learned potential PET-OMat, first guess at the structure, which DFT may not use (7 atoms): 8 s on 4 vCPUs (AMD EPYC).", "r²SCAN single point, 10 runs: from 6 s (7 atoms, 320 k-points, light settings) to 23 s (7 atoms, 1,024 k-points, spin-polarised) on 4 vCPUs (AMD EPYC), summing to 1.8 min.", "r²SCAN single point, 6 runs (spin-polarised): from 9 s (14 atoms, 160 k-points, light settings) to 23 s (28 atoms, 256 k-points) on 16 vCPUs (AMD EPYC), summing to 85 s.", "r²SCAN relaxation (7 atoms, 392 k-points, spin-polarised, 5 steps): 7 s on 16 vCPUs (AMD EPYC).", "r²SCAN single point with band energies (7 atoms, 1,024 k-points, bands at 213 k-points, spin-polarised): 9 s on 16 vCPUs (AMD EPYC).", "r²SCAN single point with density of states (7 atoms, 196 k-points, 1,568-point k-mesh for the density of states, spin-polarised): 10 s on 16 vCPUs (AMD EPYC).", "r²SCAN+SOC single point with density of states (7 atoms, 196 k-points, 1,568-point k-mesh for the density of states): 42 s on 16 vCPUs (AMD EPYC).", "Together these used 49 vCPU-minutes."]}}